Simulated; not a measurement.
{"material": "amorphous Nb₀.₉Y₀.₁O₂.₄ on InAs", "family": "amorphous insulators on silicon, germanium and other cubic channels", "design": {"channel": "InAs", "host": "Nb", "guest": "Y", "share": 0.1, "nitrogen": 0}, "what": "one periodic stack of amorphous Nb₀.₉Y₀.₁O₂.₄ and InAs(001), with two interfaces", "formula": "In48Nb38Y4As40O113", "method": "A stack is periodic, with two abrupt interfaces on InAs(001), and has no native oxide, interlayer, hydrogen or fixed charge. Both of the channel's faces end in In. The insulator has just enough extra anions to take the electrons of the faces' cut bonds. The insulator was melted and quenched between the faces by the learned potential PET-MAD, with every mass set to 25 u, under restraints that keep the channel whole, its back bonds free of anions, the anions apart and the film unpolarised. Then r²SCAN relaxed it for up to about eight steps at one k-point, with the channel's inner planes held, and lined up the two sides by the potentials at their atoms. The insulator's edges are medians over 6 cells of the glass alone, which PET-MAD quenched and r²SCAN relaxed. They are from PBE0 with 1/ε∞ of exact exchange, in one snapshot of PET-MAD's zero-point and 300 K vibrations. The channel's edges are HSE06's at r²SCAN's lattice, with the valence edge raised as spin–orbit coupling raises r²SCAN's. The code is our DFT code, but for the channel's lattice and spin–orbit shift and the glass's ε∞, which are VASP's.", "check_against_measurements": {"summary": "This method failed its check, against internal photoemission from one group on 12 channels and photoemission from seven groups on silicon. Between channels, a change in the insulator's conduction edge over the channel's valence edge was 0.68 eV off (root mean square), where 0.5 was allowed and predicting no change gives 0.70. A change of insulator was 0.69 eV off for electrons, against 0.64, and 0.87 for holes, against 0.92. Without silica, both were about twice as far off as predicting no change. Against internal photoemission, the conduction edges of insulators other than silica lay 0.5 eV too low on silicon, on average, and 0.5 eV too high on germanium. Barriers for holes were 0.7 eV too high on average, and Al₂O₃'s and HfO₂'s on silicon 0.9 to 2.3 eV too high. Nine of the alloy channels weren't compared, SiGe among them. The channel's gap, which the barrier for electrons subtracts, is unchecked, as are the density, the permittivity and the bonds.", "properties": {}}, "caveats": ["The potential feels no long-range field, and it sets where the ions near the interface end up, and so the interface's dipole. Melting eight pairs again in r²SCAN moved their mean barriers by up to 0.7 eV, and the standard errors leave that out.", "A stack has a gap if r²SCAN gives it over 0.3 eV at its one k-point. The others are averaged in, and the mean is unsound if they are the majority.", "By our own rule, a cell is partly crystallised if its cations' strongest Bragg peak is over half a perfect crystal's. Glassy ones have 0.15 to 0.4 of it, and some lie between.", "The hybrid's gaps of these glasses can miss those of real films by about 2 eV either way. Silica's is 9.9 eV against a measured 8.9 (Afanas'ev and Stesmans, 2000)."], "this_stack": {"electron_barrier_ev": 2.427, "hole_barrier_ev": 2.849, "r2scan_gap_at_one_k_point_ev": 1.236}, "mean_of_all_stacks": {"electron_barrier_ev": 2.143, "hole_barrier_ev": 3.132, "percent_with_a_gap": 100.0}, "partly_crystallised": false, "strongest_bragg_peak_of_the_cations": 0.415, "mean_atom_of_the_channel_faces": {"bonds_to_insulator_anions": 2.688, "bonds_to_insulator_cations": 0.062, "bonds_along_the_face": 0.0, "share_with_under_four_bonds": 0.0}, "largest_force_left_ev_angstrom": 0.329, "quench_ps": 13.8, "structure_from_learned_potential": {"lattice_angstrom": [[12.219, 0.0, 0.0], [0.0, 12.219, 0.0], [0.0, 0.0, 39.392]], "sites_fractional": [["In", 0.0065, 0.002, 0.3822], ["In", 0.2238, 0.2222, 0.3829], ["In", 0.9881, 0.4822, 0.4013], ["In", 0.2223, 0.726, 0.3906], ["In", 0.5494, 0.0239, 0.397], ["In", 0.7568, 0.2779, 0.3904], ["In", 0.5046, 0.5275, 0.3869], ["In", 0.7434, 0.7406, 0.3709], ["As", 0.1187, 0.3838, 0.353], ["As", 0.3887, 0.1199, 0.352], ["As", 0.1368, 0.8749, 0.3459], ["As", 0.3655, 0.6296, 0.3485], ["As", 0.6151, 0.3781, 0.3502], ["As", 0.8685, 0.1323, 0.3492], ["As", 0.6154, 0.8871, 0.3468], ["As", 0.8895, 0.61, 0.3463], ["In", 0.9993, 0.2515, 0.311], ["In", 0.2604, 0.0041, 0.3098], ["In", 0.0023, 0.7515, 0.31], ["In", 0.2474, 0.4979, 0.3103], ["In", 0.4982, 0.2493, 0.3106], ["In", 0.7529, 0.0046, 0.3093], ["In", 0.4954, 0.7502, 0.3093], ["In", 0.7478, 0.4968, 0.3106], ["As", 0.125, 0.125, 0.2714], ["As", 0.375, 0.375, 0.2714], ["As", 0.125, 0.625, 0.2714], ["As", 0.375, 0.875, 0.2714], ["As", 0.625, 0.125, 0.2714], ["As", 0.875, 0.375, 0.2714], ["As", 0.625, 0.625, 0.2714], ["As", 0.875, 0.875, 0.2714], ["In", 0.0, 0.0, 0.2326], ["In", 0.25, 0.25, 0.2326], ["In", 0.0, 0.5, 0.2326], ["In", 0.25, 0.75, 0.2326], ["In", 0.5, 0.0, 0.2326], ["In", 0.75, 0.25, 0.2326], ["In", 0.5, 0.5, 0.2326], ["In", 0.75, 0.75, 0.2326], ["As", 0.125, 0.375, 0.1939], ["As", 0.375, 0.125, 0.1939], ["As", 0.125, 0.875, 0.1939], ["As", 0.375, 0.625, 0.1939], ["As", 0.625, 0.375, 0.1939], ["As", 0.875, 0.125, 0.1939], ["As", 0.625, 0.875, 0.1939], ["As", 0.875, 0.625, 0.1939], ["In", 0.0, 0.25, 0.1551], ["In", 0.25, 0.0, 0.1551], ["In", 0.0, 0.75, 0.1551], ["In", 0.25, 0.5, 0.1551], ["In", 0.5, 0.25, 0.1551], ["In", 0.75, 0.0, 0.1551], ["In", 0.5, 0.75, 0.1551], ["In", 0.75, 0.5, 0.1551], ["As", 0.125, 0.125, 0.1163], ["As", 0.375, 0.375, 0.1163], ["As", 0.125, 0.625, 0.1163], ["As", 0.375, 0.875, 0.1163], ["As", 0.625, 0.125, 0.1163], ["As", 0.875, 0.375, 0.1163], ["As", 0.625, 0.625, 0.1163], ["As", 0.875, 0.875, 0.1163], ["In", 0.9886, 0.0089, 0.0781], ["In", 0.2447, 0.2578, 0.0786], ["In", 0.9886, 0.5114, 0.0794], ["In", 0.2488, 0.755, 0.0772], ["In", 0.4972, 0.9995, 0.0765], ["In", 0.7496, 0.2498, 0.0797], ["In", 0.4884, 0.5127, 0.0773], ["In", 0.7348, 0.7644, 0.076], ["As", 0.116, 0.3881, 0.0425], ["As", 0.3739, 0.1362, 0.0403], ["As", 0.1188, 0.8877, 0.0414], ["As", 0.3746, 0.6427, 0.0372], ["As", 0.618, 0.3731, 0.0454], ["As", 0.8537, 0.1237, 0.0368], ["As", 0.6003, 0.8759, 0.0301], ["As", 0.8656, 0.6377, 0.0396], ["In", 0.0003, 0.2488, 0.0092], ["In", 0.228, 0.0299, 0.006], ["In", 0.0151, 0.7421, 0.0051], ["In", 0.2334, 0.5154, 0.0041], ["In", 0.5016, 0.2568, 0.0026], ["In", 0.7024, 0.0278, 0.9948], ["In", 0.4625, 0.7667, 0.982], ["In", 0.7295, 0.5077, 0.0087], ["Nb", 0.6614, 0.3031, 0.6093], ["O", 0.4584, 0.3403, 0.8488], ["O", 0.3845, 0.429, 0.9902], ["O", 0.1637, 0.2906, 0.5201], ["O", 0.187, 0.564, 0.8215], ["O", 0.0375, 0.2099, 0.8937], ["Nb", 0.7977, 0.2237, 0.8044], ["O", 0.8467, 0.8003, 0.8027], ["O", 0.5398, 0.8538, 0.8003], ["Nb", 0.4932, 0.7089, 0.8188], ["O", 0.5494, 0.8354, 0.475], ["O", 0.3254, 0.848, 0.9597], ["O", 0.7054, 0.6557, 0.4733], ["O", 0.6582, 0.0708, 0.9092], ["O", 0.2092, 0.2859, 0.9285], ["O", 0.5909, 0.0672, 0.4687], ["Nb", 0.5568, 0.4422, 0.8715], ["Y", 0.4188, 0.3784, 0.6124], ["O", 0.5897, 0.5543, 0.9822], ["O", 0.6773, 0.2318, 0.7282], ["Nb", 0.2871, 0.379, 0.5241], ["Y", 0.8793, 0.9344, 0.8382], ["O", 0.8897, 0.8967, 0.8914], ["O", 0.2036, 0.3858, 0.8636], ["O", 0.1815, 0.0672, 0.8987], ["O", 0.4344, 0.604, 0.785], ["O", 0.7929, 0.9482, 0.9588], ["O", 0.5412, 0.7903, 0.93], ["O", 0.4282, 0.4451, 0.4999], ["Nb", 0.9026, 0.4279, 0.763], ["Nb", 0.615, 0.9846, 0.8095], ["O", 0.488, 0.7277, 0.4119], ["O", 0.5342, 0.2318, 0.6102], ["Nb", 0.9934, 0.2185, 0.4425], ["O", 0.7613, 0.234, 0.9389], ["O", 0.3835, 0.6852, 0.4777], ["Nb", 0.9215, 0.919, 0.936], ["Nb", 0.2374, 0.4312, 0.9097], ["O", 0.8389, 0.2777, 0.8473], ["O", 0.8635, 0.5857, 0.7642], ["O", 0.1797, 0.9836, 0.486], ["O", 0.8378, 0.2176, 0.4373], ["O", 0.8389, 0.4111, 0.7171], ["O", 0.0001, 0.446, 0.8428], ["O", 0.3873, 0.4391, 0.9122], ["O", 0.7714, 0.1315, 0.4958], ["Nb", 0.598, 0.1981, 0.924], ["O", 0.2792, 0.1585, 0.849], ["O", 0.1255, 0.1576, 0.9889], ["O", 0.0323, 0.3607, 0.4396], ["O", 0.8133, 0.4202, 0.8014], ["O", 0.3585, 0.2388, 0.5159], ["O", 0.4536, 0.4796, 0.4363], ["O", 0.3474, 0.7462, 0.8264], ["O", 0.6236, 0.3253, 0.8958], ["O", 0.9095, 0.0288, 0.4449], ["O", 0.4271, 0.4894, 0.6557], ["O", 0.977, 0.7936, 0.957], ["O", 0.3739, 0.2911, 0.6603], ["O", 0.6975, 0.9243, 0.8463], ["Nb", 0.6966, 0.8151, 0.4615], ["O", 0.2597, 0.5882, 0.4255], ["O", 0.4218, 0.9579, 0.4278], ["O", 0.5392, 0.3325, 0.9555], ["O", 0.0253, 0.0433, 0.8401], ["Nb", 0.3894, 0.4651, 0.7713], ["Nb", 0.5361, 0.2175, 0.7626], ["O", 0.004, 0.8129, 0.4643], ["O", 0.0088, 0.0421, 0.9425], ["Nb", 0.3352, 0.5506, 0.4627], ["O", 0.2733, 0.8245, 0.4341], ["Nb", 0.5378, 0.3736, 0.4732], ["Nb", 0.4299, 0.8008, 0.4454], ["O", 0.5233, 0.053, 0.841], ["O", 0.7542, 0.0287, 0.5637], ["O", 0.6696, 0.1388, 0.4127], ["O", 0.5132, 0.3862, 0.7722], ["Nb", 0.1116, 0.1499, 0.8572], ["Nb", 0.9558, 0.7417, 0.4257], ["O", 0.7875, 0.7405, 0.4237], ["O", 0.588, 0.2784, 0.5065], ["O", 0.4342, 0.1933, 0.798], ["O", 0.1959, 0.498, 0.951], ["O", 0.3465, 0.4646, 0.7255], ["Nb", 0.4895, 0.1408, 0.4935], ["Nb", 0.7177, 0.3348, 0.6985], ["O", 0.3386, 0.717, 0.8924], ["Nb", 0.7981, 0.6599, 0.8017], ["O", 0.3932, 0.948, 0.8939], ["O", 0.6551, 0.2554, 0.7978], ["Nb", 0.8546, 0.4409, 0.852], ["O", 0.1874, 0.581, 0.892], ["O", 0.1142, 0.7695, 0.847], ["Nb", 0.4822, 0.6788, 0.9007], ["Nb", 0.2603, 0.9954, 0.442], ["O", 0.908, 0.5875, 0.4401], ["Nb", 0.1244, 0.1588, 0.9372], ["O", 0.0676, 0.6606, 0.4042], ["O", 0.8474, 0.6001, 0.8423], ["O", 0.0988, 0.256, 0.8218], ["O", 0.5656, 0.5429, 0.9125], ["O", 0.2066, 0.0865, 0.5495], ["Nb", 0.2212, 0.6789, 0.8518], ["O", 0.3546, 0.0627, 0.4858], ["Nb", 0.4233, 0.1891, 0.8473], ["O", 0.7401, 0.2885, 0.6527], ["Y", 0.5707, 0.9317, 0.8894], ["O", 0.5904, 0.4137, 0.6952], ["Nb", 0.0183, 0.9695, 0.4781], ["O", 0.5498, 0.0944, 0.5355], ["O", 0.2557, 0.0603, 0.9547], ["O", 0.5859, 0.1335, 0.9726], ["O", 0.7812, 0.0676, 0.8076], ["Nb", 0.7032, 0.1335, 0.5404], ["O", 0.4033, 0.6281, 0.9498], ["O", 0.9948, 0.2765, 0.9552], ["O", 0.1228, 0.9734, 0.4235], ["O", 0.888, 0.263, 0.7679], ["O", 0.9703, 0.9722, 0.5184], ["O", 0.7746, 0.91, 0.4852], ["O", 0.4705, 0.1755, 0.8959], ["O", 0.4795, 0.5816, 0.8545], ["O", 0.4568, 0.2501, 0.7246], ["Nb", 0.2181, 0.139, 0.5101], ["Nb", 0.4288, 0.3886, 0.6902], ["Y", 0.2178, 0.6884, 0.9391], ["O", 0.6691, 0.4389, 0.4564], ["O", 0.6465, 0.6606, 0.8027], ["O", 0.0559, 0.171, 0.4018], ["O", 0.6872, 0.9353, 0.4269], ["O", 0.2673, 0.1381, 0.4275], ["O", 0.5947, 0.4333, 0.6043], ["Nb", 0.4816, 0.4821, 0.9578], ["O", 0.6599, 0.5963, 0.3996], ["O", 0.7337, 0.2604, 0.5687], ["O", 0.2774, 0.3891, 0.7934], ["Nb", 0.2742, 0.9415, 0.9215], ["O", 0.23, 0.4917, 0.4935], ["O", 0.0469, 0.432, 0.775], ["Nb", 0.8639, 0.3387, 0.9389], ["O", 0.476, 0.2537, 0.453], ["O", 0.5856, 0.0656, 0.7686], ["Nb", 0.7518, 0.0695, 0.4516], ["O", 0.9333, 0.8489, 0.3939], ["O", 0.5445, 0.768, 0.8644], ["O", 0.8623, 0.4314, 0.9004], ["O", 0.8208, 0.4325, 0.4073], ["Nb", 0.75, 0.5588, 0.4366], ["O", 0.8288, 0.4273, 0.9742], ["O", 0.1652, 0.8429, 0.9136], ["O", 0.0645, 0.1466, 0.4794], ["O", 0.1549, 0.6645, 0.9909], ["O", 0.3116, 0.4145, 0.5681], ["Nb", 0.1419, 0.4094, 0.8194], ["O", 0.682, 0.4665, 0.8499]]}, "structure_after_r2scan": {"lattice_angstrom": [[12.219, 0.0, 0.0], [0.0, 12.219, 0.0], [0.0, 0.0, 39.392]], "sites_fractional": [["In", 0.0025, 0.9936, 0.3859], ["In", 0.2238, 0.2181, 0.3831], ["In", 0.0008, 0.4787, 0.3996], ["In", 0.2284, 0.7206, 0.3926], ["In", 0.5297, 0.0413, 0.3925], ["In", 0.7608, 0.2729, 0.3886], ["In", 0.509, 0.5352, 0.3863], ["In", 0.762, 0.7513, 0.3733], ["As", 0.1251, 0.3806, 0.3523], ["As", 0.3832, 0.1243, 0.3487], ["As", 0.1351, 0.8709, 0.3484], ["As", 0.3678, 0.6336, 0.3483], ["As", 0.6148, 0.3774, 0.3505], ["As", 0.8734, 0.1284, 0.3493], ["As", 0.6204, 0.8877, 0.3502], ["As", 0.8923, 0.61, 0.3458], ["In", 0.0004, 0.2507, 0.3111], ["In", 0.2532, 0.9974, 0.3101], ["In", 0.0036, 0.7521, 0.3102], ["In", 0.2504, 0.4999, 0.3103], ["In", 0.5021, 0.2532, 0.3097], ["In", 0.752, 0.0039, 0.3101], ["In", 0.5012, 0.7552, 0.3104], ["In", 0.7481, 0.4974, 0.3113], ["As", 0.125, 0.125, 0.2714], ["As", 0.375, 0.375, 0.2714], ["As", 0.125, 0.625, 0.2714], ["As", 0.375, 0.875, 0.2714], ["As", 0.625, 0.125, 0.2714], ["As", 0.875, 0.375, 0.2714], ["As", 0.625, 0.625, 0.2714], ["As", 0.875, 0.875, 0.2714], ["In", 0.0, 0.0, 0.2326], ["In", 0.25, 0.25, 0.2326], ["In", 0.0, 0.5, 0.2326], ["In", 0.25, 0.75, 0.2326], ["In", 0.5, 0.0, 0.2326], ["In", 0.75, 0.25, 0.2326], ["In", 0.5, 0.5, 0.2326], ["In", 0.75, 0.75, 0.2326], ["As", 0.125, 0.375, 0.1939], ["As", 0.375, 0.125, 0.1939], ["As", 0.125, 0.875, 0.1939], ["As", 0.375, 0.625, 0.1939], ["As", 0.625, 0.375, 0.1939], ["As", 0.875, 0.125, 0.1939], ["As", 0.625, 0.875, 0.1939], ["As", 0.875, 0.625, 0.1939], ["In", 0.0, 0.25, 0.1551], ["In", 0.25, 0.0, 0.1551], ["In", 0.0, 0.75, 0.1551], ["In", 0.25, 0.5, 0.1551], ["In", 0.5, 0.25, 0.1551], ["In", 0.75, 0.0, 0.1551], ["In", 0.5, 0.75, 0.1551], ["In", 0.75, 0.5, 0.1551], ["As", 0.125, 0.125, 0.1163], ["As", 0.375, 0.375, 0.1163], ["As", 0.125, 0.625, 0.1163], ["As", 0.375, 0.875, 0.1163], ["As", 0.625, 0.125, 0.1163], ["As", 0.875, 0.375, 0.1163], ["As", 0.625, 0.625, 0.1163], ["As", 0.875, 0.875, 0.1163], ["In", 0.9936, 0.0029, 0.0775], ["In", 0.2485, 0.2533, 0.0787], ["In", 0.9931, 0.5065, 0.0788], ["In", 0.2558, 0.7481, 0.0766], ["In", 0.5028, 0.9936, 0.0763], ["In", 0.7555, 0.2442, 0.0794], ["In", 0.4948, 0.5066, 0.0769], ["In", 0.7398, 0.7597, 0.0755], ["As", 0.1211, 0.3816, 0.0417], ["As", 0.3781, 0.1299, 0.0408], ["As", 0.123, 0.8773, 0.0409], ["As", 0.3823, 0.6342, 0.0358], ["As", 0.6224, 0.3649, 0.0449], ["As", 0.8607, 0.1186, 0.036], ["As", 0.6051, 0.866, 0.0303], ["As", 0.8715, 0.6322, 0.0386], ["In", 0.0109, 0.2391, 0.0078], ["In", 0.2359, 0.0185, 0.0069], ["In", 0.0268, 0.7281, 0.0036], ["In", 0.2463, 0.4997, 0.0028], ["In", 0.5038, 0.2491, 0.0023], ["In", 0.7095, 0.0193, 0.9956], ["In", 0.4787, 0.7458, 0.9803], ["In", 0.7391, 0.4961, 0.0087], ["Nb", 0.6827, 0.2472, 0.6098], ["O", 0.4764, 0.3129, 0.8477], ["O", 0.3985, 0.4094, 0.9897], ["O", 0.1738, 0.2867, 0.5192], ["O", 0.2026, 0.5344, 0.8202], ["O", 0.0546, 0.1862, 0.8922], ["Nb", 0.8177, 0.1917, 0.8032], ["O", 0.8662, 0.7686, 0.8028], ["O", 0.5592, 0.8244, 0.7994], ["Nb", 0.5125, 0.6805, 0.8178], ["O", 0.5589, 0.8325, 0.4763], ["O", 0.34, 0.825, 0.9586], ["O", 0.6925, 0.6153, 0.4708], ["O", 0.6713, 0.0477, 0.911], ["O", 0.2214, 0.2637, 0.9286], ["O", 0.5913, 0.0682, 0.462], ["Nb", 0.5742, 0.4138, 0.8703], ["Y", 0.4458, 0.3444, 0.6112], ["O", 0.6008, 0.5448, 0.9813], ["O", 0.7025, 0.1964, 0.7289], ["Nb", 0.2982, 0.3736, 0.5236], ["Y", 0.8965, 0.9047, 0.8381], ["O", 0.8929, 0.8782, 0.8921], ["O", 0.2203, 0.3594, 0.863], ["O", 0.1978, 0.0445, 0.8986], ["O", 0.4572, 0.5737, 0.784], ["O", 0.7981, 0.9313, 0.9608], ["O", 0.559, 0.7644, 0.9292], ["O", 0.4274, 0.4309, 0.4945], ["Nb", 0.9245, 0.3922, 0.7619], ["Nb", 0.6333, 0.9553, 0.8092], ["O", 0.5063, 0.7216, 0.4129], ["O", 0.5506, 0.1869, 0.6132], ["Nb", 0.9972, 0.2135, 0.4412], ["O", 0.7688, 0.2116, 0.943], ["O", 0.3926, 0.6845, 0.4769], ["Nb", 0.9243, 0.9045, 0.9366], ["Nb", 0.2518, 0.4074, 0.9091], ["O", 0.8563, 0.2412, 0.8469], ["O", 0.8827, 0.5485, 0.7646], ["O", 0.1847, 0.9791, 0.4863], ["O", 0.8405, 0.2127, 0.4362], ["O", 0.8632, 0.3735, 0.7161], ["O", 0.0165, 0.4098, 0.8415], ["O", 0.4007, 0.4172, 0.9115], ["O", 0.7734, 0.0824, 0.4941], ["Nb", 0.6092, 0.1749, 0.925], ["O", 0.2981, 0.1288, 0.8482], ["O", 0.1346, 0.1441, 0.9882], ["O", 0.0401, 0.3541, 0.438], ["O", 0.8325, 0.3796, 0.8001], ["O", 0.3648, 0.2311, 0.5118], ["O", 0.4599, 0.4836, 0.435], ["O", 0.3658, 0.7154, 0.8248], ["O", 0.6388, 0.3, 0.8962], ["O", 0.9221, 0.0264, 0.4426], ["O", 0.4643, 0.4546, 0.6541], ["O", 0.9861, 0.7816, 0.956], ["O", 0.3918, 0.2627, 0.6594], ["O", 0.714, 0.8974, 0.8464], ["Nb", 0.7042, 0.7763, 0.4673], ["O", 0.2607, 0.578, 0.4272], ["O", 0.4281, 0.952, 0.4257], ["O", 0.5548, 0.318, 0.9549], ["O", 0.0409, 0.0153, 0.8401], ["Nb", 0.4115, 0.4358, 0.7699], ["Nb", 0.5568, 0.1848, 0.762], ["O", 0.0119, 0.8079, 0.4642], ["O", 0.0161, 0.0254, 0.9419], ["Nb", 0.3406, 0.5493, 0.4645], ["O", 0.2842, 0.8185, 0.4345], ["Nb", 0.5375, 0.3631, 0.4644], ["Nb", 0.4451, 0.7995, 0.4453], ["O", 0.5398, 0.0241, 0.8403], ["O", 0.7361, 0.9514, 0.5593], ["O", 0.6756, 0.1222, 0.4062], ["O", 0.5344, 0.3563, 0.7706], ["Nb", 0.1289, 0.1212, 0.8568], ["Nb", 0.9601, 0.7299, 0.4278], ["O", 0.792, 0.7188, 0.4263], ["O", 0.582, 0.2734, 0.5008], ["O", 0.453, 0.1648, 0.797], ["O", 0.2112, 0.4776, 0.95], ["O", 0.3719, 0.4345, 0.7238], ["Nb", 0.4965, 0.1363, 0.4905], ["Nb", 0.7434, 0.2943, 0.6978], ["O", 0.3564, 0.6877, 0.8899], ["Nb", 0.8171, 0.6285, 0.8009], ["O", 0.4129, 0.9258, 0.8949], ["O", 0.6737, 0.222, 0.7972], ["Nb", 0.8716, 0.4045, 0.8507], ["O", 0.2015, 0.5561, 0.8904], ["O", 0.1307, 0.7411, 0.8445], ["Nb", 0.499, 0.6527, 0.8994], ["Nb", 0.267, 0.9869, 0.442], ["O", 0.9156, 0.5745, 0.4401], ["Nb", 0.1352, 0.1368, 0.9367], ["O", 0.0725, 0.6557, 0.4046], ["O", 0.8641, 0.5645, 0.8408], ["O", 0.1217, 0.225, 0.8204], ["O", 0.5813, 0.5164, 0.9118], ["O", 0.2183, 0.0832, 0.5484], ["Nb", 0.2371, 0.6507, 0.8498], ["O", 0.3606, 0.0551, 0.4834], ["Nb", 0.4411, 0.1602, 0.8466], ["O", 0.7619, 0.2388, 0.6528], ["Y", 0.5896, 0.9058, 0.8898], ["O", 0.6177, 0.3738, 0.694], ["Nb", 0.0251, 0.9659, 0.4768], ["O", 0.5574, 0.0754, 0.5307], ["O", 0.2611, 0.036, 0.9552], ["O", 0.5855, 0.1181, 0.9732], ["O", 0.7982, 0.035, 0.8061], ["Nb", 0.7122, 0.0719, 0.5394], ["O", 0.4171, 0.6076, 0.9483], ["O", 0.0029, 0.2593, 0.9536], ["O", 0.1282, 0.9621, 0.4243], ["O", 0.9125, 0.2277, 0.7674], ["O", 0.968, 0.9759, 0.516], ["O", 0.7914, 0.8176, 0.4984], ["O", 0.4854, 0.1519, 0.8952], ["O", 0.5005, 0.5555, 0.8537], ["O", 0.4822, 0.2176, 0.7231], ["Nb", 0.2251, 0.1337, 0.5087], ["Nb", 0.454, 0.3561, 0.689], ["Y", 0.2331, 0.6665, 0.9373], ["O", 0.6719, 0.4088, 0.4447], ["O", 0.6656, 0.6315, 0.8025], ["O", 0.0612, 0.1641, 0.4009], ["O", 0.7283, 0.9175, 0.4375], ["O", 0.2726, 0.1274, 0.4255], ["O", 0.6264, 0.3806, 0.602], ["Nb", 0.4973, 0.4646, 0.957], ["O", 0.6725, 0.586, 0.3956], ["O", 0.7514, 0.1867, 0.5705], ["O", 0.2988, 0.3605, 0.7924], ["Nb", 0.2905, 0.9195, 0.9211], ["O", 0.2398, 0.4984, 0.4985], ["O", 0.0689, 0.3992, 0.7739], ["Nb", 0.8689, 0.3197, 0.94], ["O", 0.4734, 0.2447, 0.4455], ["O", 0.6028, 0.0337, 0.7679], ["Nb", 0.7535, 0.0623, 0.4467], ["O", 0.9246, 0.8361, 0.3953], ["O", 0.5606, 0.7433, 0.8635], ["O", 0.8714, 0.4009, 0.8994], ["O", 0.8358, 0.4231, 0.4035], ["Nb", 0.7574, 0.5403, 0.432], ["O", 0.8397, 0.4134, 0.9748], ["O", 0.1862, 0.8185, 0.9108], ["O", 0.0709, 0.1442, 0.478], ["O", 0.1624, 0.6467, 0.9883], ["O", 0.3372, 0.3912, 0.5679], ["Nb", 0.163, 0.3782, 0.818], ["O", 0.6984, 0.4317, 0.8477]]}, "definitions": "The barrier for holes is the channel's valence edge less the insulator's, and that for electrons is the insulator's conduction edge less the channel's. By our own rule, the glass's valence edge passes over one filled level for every 20 anions, which in oxides usually puts it 0.2 to 0.7 eV under the highest, and with nitrogen can put it further. Its conduction edge passes over up to as many empty levels that are spread over fewer than ten atoms.", "run_times": ["r²SCAN and HSE06 on the channel's crystal in our DFT code (8 atoms): 52 s on 16 vCPUs (AMD EPYC).", "melt, quench and vibrations of the glass with PET-MAD, 6 runs (102 atoms): 856 to 2,174 s each on 4 vCPUs (AMD EPYC, Intel Xeon).", "r²SCAN relaxation of the glass in our DFT code, 6 runs (102 atoms): 284 to 1,594 s each on 16 vCPUs (Intel Xeon).", "levels of the glass in our DFT code, once with HSE06 and twice with dielectric-dependent PBE0, 6 runs (102 atoms): 407 to 1,125 s each on 16 vCPUs (AMD EPYC, Intel Xeon).", "melt and quench of the insulator on the channel with PET-MAD, 10 runs (243 atoms): 661 to 1,520 s each on 16 vCPUs (AMD EPYC, Intel Xeon).", "r²SCAN relaxation of the stack in our DFT code, 10 runs (243 atoms): 390 to 899 s each on 16 vCPUs (AMD EPYC, Intel Xeon)."]}